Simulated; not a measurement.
{"formula": "Ba2NiReO6", "space_group": "Fm-3m", "property": "electric field gradients and quadrupole couplings", "method": {"name": "r²SCAN+U (U = 2.4 eV on Ni)", "program": "dft", "known_error": "In our tests on 74 crystals, none a known magnet or with a U, 83 quadrupole couplings lay typically 10% from the measured ones, but small ones can be far off, and in four salts with nearly degenerate d orbitals Fe's Mössbauer splittings were mostly 1.6 to 3 times too large."}, "notes": ["The gradients are for atoms at rest. Vzz is the tensor's principal value of largest size. A coupling is the size of eQVzz/h, for the isotope's tabulated quadrupole moment Q (Stone, IAEA, INDC(NDS)-0833, 2021).", "Spin–orbit coupling is left out, which can move the gradients at and beside Re. In our tests it moved some heavy elements' by next to nothing, and Bi's in Bi₂Se₃ by over half.", "The gradients are those of the magnetic state, whose order, uneven filling of the orbitals or slight distortion can give a site a gradient or an asymmetry that the structure's symmetry forbids. Where it makes a site's atoms differ, the largest is given. An NQR line leaves out the hyperfine field of that order, which would split it.", "The remaining notes are on the crystal's structure and ground state.", "The magnetic orders were compared without spin–orbit coupling, which is strong on Re, and can change which is lowest.", "r²SCAN+U can choose the wrong magnetic order, or give one to a crystal that really has none."], "caution": "The crystal's structure or ground state is in some doubt; see the notes after the results.", "values": {"sites": {"Ba": {"Vzz_1e21_V_per_m2": 0.0}, "Ni": {"Vzz_1e21_V_per_m2": 0.0}, "Re": {"Vzz_1e21_V_per_m2": 0.0}, "O": {"Vzz_1e21_V_per_m2": 5.1, "asymmetry": 0.0, "Vzz_axis": "along ⟨100⟩ (along its bonds to Ni and Re)", "isotope": "17O", "quadrupole_coupling_size_MHz": 3.16, "highest_NQR_line_MHz": 0.947}}}, "structure": {"cell": {"a": 8.061}, "sites": [["Ba", "8c", 0.25, 0.25, 0.25], ["Ni", "4a", 0, 0, 0], ["Re", "4b", 0.5, 0.5, 0.5], ["O", "24e", 0.2611, 0, 0]], "relaxed_in": "r²SCAN+U (U = 2.4 eV on Ni)", "starting_structure": "a calculated one from the Materials Project"}, "ground_state": {"method": "r²SCAN+U", "program": "dft", "energy_above_hull_meV_per_atom": 29, "magnetic_order": "ferromagnetic"}, "notes_on_the_results": {"notes": ["Among the atoms of O, Vzz lies along 3 different directions.", "By Löwdin's projections, O's p orbital along the axis of Vzz holds 1.60 electrons, and the two across it 1.68 each on average. These counts move charge from anions to cations, so they compare only between sites with like neighbours, and to about 0.03 electron. In our tests an imbalance of under 0.2 electron followed the gradient poorly.", "The remaining notes are on the crystal's structure and ground state.", "The lowest calculated mixture of competing phases rests on the fitted energy of Ni, with which that metal's compounds are usually off by 0.1 eV for each of its atoms, and seldom by over 0.3. Alloys and other metal-rich compounds of Ni are left out in r²SCAN+U, and one of them might lower the mixture.", "The Re ions lie on a symmetry axis and, by a rough count from the net moment, may have their d level partly filled. Uniform strains that split it led to no clearly lower state, but no run started from a Jahn–Teller distortion that alternates from ion to ion. So r²SCAN+U could have missed a gap that needs such a distortion, or an order of the orbitals or charges.", "The electrons with a U may settle in several states, and this is the lowest that a search found in this cell.", "The crystal comes out as a metal with its U, which suits insulators: a U favours moments, and an order of charges or orbitals that would open a gap can be missed.", "Spin–orbit coupling takes the ground state's density of states at the Fermi level from 0.49 to 0.32 per eV per atom."]}, "run_times": {"this_property": ["r²SCAN+U single point with electric field gradients (10 atoms, 15×15×15 k-mesh, spin-polarised): 22 s on 16 vCPUs (AMD EPYC).", "r²SCAN+U single point with electric field gradients (10 atoms, 11×11×11 k-mesh, spin-polarised): 41 s on 4 vCPUs (AMD EPYC).", "r²SCAN+U single point (10 atoms, 9×9×9 k-mesh, spin-polarised): 33 s on 4 vCPUs (AMD EPYC).", "Together these used 11 vCPU-minutes."]}}